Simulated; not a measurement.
{"material": "amorphous Si₀.₈Ti₀.₂O₁.₇₁N₀.₁₉ on GaN", "family": "amorphous insulators on GaN and silicon carbide", "design": {"channel": "GaN", "host": "Si", "guest": "Ti", "share": 0.2, "nitrogen": 0.1}, "what": "one periodic stack of amorphous Si₀.₈Ti₀.₂O₁.₇₁N₀.₁₉ and GaN(0001), with two interfaces", "formula": "Ga120Ti8H18N128O77Si32", "method": "Quenched from the melt with the learned potential PET-MAD, and partly relaxed in r²SCAN with the channel's inner planes held. The barriers use this stack's line-up, HSE06 edges for the channel, and dielectric-dependent PBE0 edges for the vibrating glass. The channel is two mirrored halves, whose backs are capped with hydrogen and face each other across a gap.", "check_against_measurements": {"summary": "Barriers for holes were compared with 18 photoemission values from three groups, mostly of simple oxides on GaN. A change of insulator within one group's values was 0.63 eV off, against 1.03 eV for predicting no change, but among the metal oxides alone it was hardly better than predicting no change. Barriers for electrons failed the same check (1.6 eV off, no better than no change), and oxynitrides, the interface's own dipole and the other properties are unchecked.", "properties": {"barrier for holes": {"bar": "missed, with an error in a change of 0.63 eV, where 0.5 was allowed and predicting no change gives 1.03", "least_change_taken_as_resolved": "0.65 eV"}}, "failed": {"barrier for electrons": "an error in a change of 1.63 eV, against a bar of 0.50 and 1.60 for predicting no change"}}, "known_limit": "Against 12 measured cases on GaN and SiC, ten of this method's conduction edges were within about 0.8 eV, as often high as low. MgO's was about 3 eV too low, and that of an oxide of Al and Ti 1.5 eV too high. So a change in the barrier for electrons between insulators was no better than predicting none.", "caveats": ["By our own rule, a cell is partly crystallised if its cations' strongest Bragg peak is over half a perfect crystal's. Glassy ones have 0.15 to 0.4 of it, and some lie between.", "The hybrid's gaps of these glasses can miss those of real films by about 2 eV either way. Silica's is 9.9 eV against a measured 8.9 (Afanas'ev and Stesmans, 2000), and MgO's barriers on GaN are 2.3 eV for holes and 0.1 for electrons, against a measured 1.2 and 2.8 (Supardan and colleagues, 2019)."], "against_photoemission": "This very pair wasn't compared. In the check's SiO₂ on GaN, the barrier for holes is within 0.1 eV of the median of 2 series of measurements (whose values span 1.2 eV). Nitrogen moves the valence edge, and this design may miss by another amount.", "quench_ps": 13.8, "partly_crystallised": false, "strongest_bragg_peak_of_the_cations": 0.281, "barriers_ev": {"electrons": 2.394, "holes": 1.326}, "r2scan_gap_at_one_k_point_ev": 1.784, "largest_force_left_ev_angstrom": 0.14, "structure_from_learned_potential": {"lattice_angstrom": [[9.567, 5.524, 0.0], [-9.567, 5.524, 0.0], [0.0, 0.0, 46.613]], "sites_fractional": [["Ga", 0.0025, 0.4977, 0.6062], ["Ga", 0.1813, 0.8307, 0.6022], ["Ga", 0.0024, 0.9972, 0.6001], ["Ga", 0.1649, 0.332, 0.5991], ["Ga", 0.3293, 0.6805, 0.6022], ["Ga", 0.3356, 0.1746, 0.5998], ["Ga", 0.4975, 0.5045, 0.6056], ["Ga", 0.6718, 0.8357, 0.6018], ["Ga", 0.4988, 0.9958, 0.6013], ["Ga", 0.6637, 0.3318, 0.6026], ["Ga", 0.836, 0.6642, 0.6018], ["Ga", 0.8301, 0.1645, 0.5996], ["N", 0.1569, 0.6574, 0.5869], ["N", 0.3365, 0.006, 0.5885], ["N", 0.1657, 0.1679, 0.5857], ["N", 0.331, 0.5067, 0.5906], ["N", 0.5038, 0.8323, 0.5877], ["N", 0.5037, 0.3432, 0.5886], ["N", 0.6675, 0.6658, 0.5893], ["N", 0.8371, 0.0016, 0.5873], ["N", 0.6642, 0.1654, 0.5875], ["N", 0.8352, 0.4943, 0.5897], ["N", 0.0077, 0.8303, 0.589], ["N", 0.9979, 0.3329, 0.5882], ["Ga", 0.1644, 0.6645, 0.5459], ["Ga", 0.3335, 0.0006, 0.5462], ["Ga", 0.1662, 0.1666, 0.545], ["Ga", 0.334, 0.5017, 0.5471], ["Ga", 0.5008, 0.8331, 0.5461], ["Ga", 0.5014, 0.3358, 0.5466], ["Ga", 0.6664, 0.666, 0.547], ["Ga", 0.8339, 0.0003, 0.5457], ["Ga", 0.6661, 0.1668, 0.546], ["Ga", 0.8344, 0.4987, 0.5473], ["Ga", 0.0012, 0.8324, 0.5466], ["Ga", 0.9996, 0.3344, 0.5463], ["N", 0.0, 0.5, 0.5325], ["N", 0.1667, 0.8333, 0.5325], ["N", 0.0, 0.0, 0.5325], ["N", 0.1667, 0.3333, 0.5325], ["N", 0.3333, 0.6667, 0.5325], ["N", 0.3333, 0.1667, 0.5325], ["N", 0.5, 0.5, 0.5325], ["N", 0.6667, 0.8333, 0.5325], ["N", 0.5, 0.0, 0.5325], ["N", 0.6667, 0.3333, 0.5325], ["N", 0.8333, 0.6667, 0.5325], ["N", 0.8333, 0.1667, 0.5325], ["Ga", 0.0, 0.5, 0.4905], ["Ga", 0.1667, 0.8333, 0.4905], ["Ga", 0.0, 0.0, 0.4905], ["Ga", 0.1667, 0.3333, 0.4905], ["Ga", 0.3333, 0.6667, 0.4905], ["Ga", 0.3333, 0.1667, 0.4905], ["Ga", 0.5, 0.5, 0.4905], ["Ga", 0.6667, 0.8333, 0.4905], ["Ga", 0.5, 0.0, 0.4905], ["Ga", 0.6667, 0.3333, 0.4905], ["Ga", 0.8333, 0.6667, 0.4905], ["Ga", 0.8333, 0.1667, 0.4905], ["N", 0.1667, 0.6667, 0.4768], ["N", 0.3333, 1.0, 0.4768], ["N", 0.1667, 0.1667, 0.4768], ["N", 0.3333, 0.5, 0.4768], ["N", 0.5, 0.8333, 0.4768], ["N", 0.5, 0.3333, 0.4768], ["N", 0.6667, 0.6667, 0.4768], ["N", 0.8333, 1.0, 0.4768], ["N", 0.6667, 0.1667, 0.4768], ["N", 0.8333, 0.5, 0.4768], ["N", 0.0, 0.8333, 0.4768], ["N", 1.0, 0.3333, 0.4768], ["Ga", 0.1667, 0.6667, 0.4348], ["Ga", 0.3333, 1.0, 0.4348], ["Ga", 0.1667, 0.1667, 0.4348], ["Ga", 0.3333, 0.5, 0.4348], ["Ga", 0.5, 0.8333, 0.4348], ["Ga", 0.5, 0.3333, 0.4348], ["Ga", 0.6667, 0.6667, 0.4348], ["Ga", 0.8333, 1.0, 0.4348], ["Ga", 0.6667, 0.1667, 0.4348], ["Ga", 0.8333, 0.5, 0.4348], ["Ga", 0.0, 0.8333, 0.4348], ["Ga", 1.0, 0.3333, 0.4348], ["N", 0.0, 0.5, 0.421], ["N", 0.1667, 0.8333, 0.421], ["N", 0.0, 0.0, 0.421], ["N", 0.1667, 0.3333, 0.421], ["N", 0.3333, 0.6667, 0.421], ["N", 0.3333, 0.1667, 0.421], ["N", 0.5, 0.5, 0.421], ["N", 0.6667, 0.8333, 0.421], ["N", 0.5, 0.0, 0.421], ["N", 0.6667, 0.3333, 0.421], ["N", 0.8333, 0.6667, 0.421], ["N", 0.8333, 0.1667, 0.421], ["Ga", 0.0, 0.5, 0.3791], ["Ga", 0.1667, 0.8333, 0.3791], ["Ga", 0.0, 0.0, 0.3791], ["Ga", 0.1667, 0.3333, 0.3791], ["Ga", 0.3333, 0.6667, 0.3791], ["Ga", 0.3333, 0.1667, 0.3791], ["Ga", 0.5, 0.5, 0.3791], ["Ga", 0.6667, 0.8333, 0.3791], ["Ga", 0.5, 0.0, 0.3791], ["Ga", 0.6667, 0.3333, 0.3791], ["Ga", 0.8333, 0.6667, 0.3791], ["Ga", 0.8333, 0.1667, 0.3791], ["N", 0.1667, 0.6667, 0.3653], ["N", 0.3333, 1.0, 0.3653], ["N", 0.1667, 0.1667, 0.3653], ["N", 0.3333, 0.5, 0.3653], ["N", 0.5, 0.8333, 0.3653], ["N", 0.5, 0.3333, 0.3653], ["N", 0.6667, 0.6667, 0.3653], ["N", 0.8333, 1.0, 0.3653], ["N", 0.6667, 0.1667, 0.3653], ["N", 0.8333, 0.5, 0.3653], ["N", 0.0, 0.8333, 0.3653], ["N", 1.0, 0.3333, 0.3653], ["H", 0.3333, 1.0, 0.3434], ["H", 0.1667, 0.1667, 0.3434], ["H", 0.3333, 0.5, 0.3434], ["H", 0.5, 0.8333, 0.3434], ["H", 0.6667, 0.6667, 0.3434], ["H", 0.6667, 0.1667, 0.3434], ["H", 0.8333, 0.5, 0.3434], ["H", 0.0, 0.8333, 0.3434], ["H", 1.0, 0.3333, 0.3434], ["Ga", 0.9925, 0.4899, 0.9973], ["Ga", 0.1627, 0.83, 0.0008], ["Ga", 0.9989, 0.999, 0.0012], ["Ga", 0.1692, 0.3322, 0.0035], ["Ga", 0.3289, 0.6586, 0.9994], ["Ga", 0.3315, 0.162, 0.0024], ["Ga", 0.5041, 0.5052, 0.0019], ["Ga", 0.6693, 0.834, 0.0024], ["Ga", 0.4952, 0.9981, 0.9965], ["Ga", 0.6692, 0.3306, 0.0056], ["Ga", 0.8312, 0.6646, 0.9985], ["Ga", 0.8407, 0.1644, 0.9996], ["N", 0.1597, 0.6593, 0.0121], ["N", 0.3332, 0.9976, 0.0146], ["N", 0.169, 0.1657, 0.0154], ["N", 0.3353, 0.4983, 0.0154], ["N", 0.4948, 0.8312, 0.012], ["N", 0.5004, 0.3312, 0.0128], ["N", 0.671, 0.6676, 0.0152], ["N", 0.8365, 0.0008, 0.0162], ["N", 0.6677, 0.1616, 0.0121], ["N", 0.833, 0.4983, 0.0139], ["N", 0.9962, 0.83, 0.0136], ["N", 0.0024, 0.3327, 0.0141], ["Ga", 0.1653, 0.665, 0.0548], ["Ga", 0.3337, 0.9991, 0.0559], ["Ga", 0.1663, 0.1661, 0.0567], ["Ga", 0.3338, 0.5005, 0.0565], ["Ga", 0.4988, 0.8331, 0.0548], ["Ga", 0.4992, 0.3334, 0.0563], ["Ga", 0.6686, 0.6676, 0.0562], ["Ga", 0.8343, 0.0004, 0.0566], ["Ga", 0.6667, 0.1637, 0.0554], ["Ga", 0.8353, 0.5019, 0.056], ["Ga", 0.999, 0.8328, 0.0554], ["Ga", 0.9997, 0.3335, 0.0557], ["N", 0.0, 0.5, 0.0694], ["N", 0.1667, 0.8333, 0.0694], ["N", 0.0, 0.0, 0.0694], ["N", 0.1667, 0.3333, 0.0694], ["N", 0.3333, 0.6667, 0.0694], ["N", 0.3333, 0.1667, 0.0694], ["N", 0.5, 0.5, 0.0694], ["N", 0.6667, 0.8333, 0.0694], ["N", 0.5, 0.0, 0.0694], ["N", 0.6667, 0.3333, 0.0694], ["N", 0.8333, 0.6667, 0.0694], ["N", 0.8333, 0.1667, 0.0694], ["Ga", 0.0, 0.5, 0.1114], ["Ga", 0.1667, 0.8333, 0.1114], ["Ga", 0.0, 0.0, 0.1114], ["Ga", 0.1667, 0.3333, 0.1114], ["Ga", 0.3333, 0.6667, 0.1114], ["Ga", 0.3333, 0.1667, 0.1114], ["Ga", 0.5, 0.5, 0.1114], ["Ga", 0.6667, 0.8333, 0.1114], ["Ga", 0.5, 0.0, 0.1114], ["Ga", 0.6667, 0.3333, 0.1114], ["Ga", 0.8333, 0.6667, 0.1114], ["Ga", 0.8333, 0.1667, 0.1114], ["N", 0.1667, 0.6667, 0.1252], ["N", 0.3333, 1.0, 0.1252], ["N", 0.1667, 0.1667, 0.1252], ["N", 0.3333, 0.5, 0.1252], ["N", 0.5, 0.8333, 0.1252], ["N", 0.5, 0.3333, 0.1252], ["N", 0.6667, 0.6667, 0.1252], ["N", 0.8333, 1.0, 0.1252], ["N", 0.6667, 0.1667, 0.1252], ["N", 0.8333, 0.5, 0.1252], ["N", 0.0, 0.8333, 0.1252], ["N", 1.0, 0.3333, 0.1252], ["Ga", 0.1667, 0.6667, 0.1672], ["Ga", 0.3333, 1.0, 0.1672], ["Ga", 0.1667, 0.1667, 0.1672], ["Ga", 0.3333, 0.5, 0.1672], ["Ga", 0.5, 0.8333, 0.1672], ["Ga", 0.5, 0.3333, 0.1672], ["Ga", 0.6667, 0.6667, 0.1672], ["Ga", 0.8333, 1.0, 0.1672], ["Ga", 0.6667, 0.1667, 0.1672], ["Ga", 0.8333, 0.5, 0.1672], ["Ga", 0.0, 0.8333, 0.1672], ["Ga", 1.0, 0.3333, 0.1672], ["N", 0.0, 0.5, 0.1809], ["N", 0.1667, 0.8333, 0.1809], ["N", 0.0, 0.0, 0.1809], ["N", 0.1667, 0.3333, 0.1809], ["N", 0.3333, 0.6667, 0.1809], ["N", 0.3333, 0.1667, 0.1809], ["N", 0.5, 0.5, 0.1809], ["N", 0.6667, 0.8333, 0.1809], ["N", 0.5, 0.0, 0.1809], ["N", 0.6667, 0.3333, 0.1809], ["N", 0.8333, 0.6667, 0.1809], ["N", 0.8333, 0.1667, 0.1809], ["Ga", 0.0, 0.5, 0.2229], ["Ga", 0.1667, 0.8333, 0.2229], ["Ga", 0.0, 0.0, 0.2229], ["Ga", 0.1667, 0.3333, 0.2229], ["Ga", 0.3333, 0.6667, 0.2229], ["Ga", 0.3333, 0.1667, 0.2229], ["Ga", 0.5, 0.5, 0.2229], ["Ga", 0.6667, 0.8333, 0.2229], ["Ga", 0.5, 0.0, 0.2229], ["Ga", 0.6667, 0.3333, 0.2229], ["Ga", 0.8333, 0.6667, 0.2229], ["Ga", 0.8333, 0.1667, 0.2229], ["N", 0.1667, 0.6667, 0.2366], ["N", 0.3333, 1.0, 0.2366], ["N", 0.1667, 0.1667, 0.2366], ["N", 0.3333, 0.5, 0.2366], ["N", 0.5, 0.8333, 0.2366], ["N", 0.5, 0.3333, 0.2366], ["N", 0.6667, 0.6667, 0.2366], ["N", 0.8333, 1.0, 0.2366], ["N", 0.6667, 0.1667, 0.2366], ["N", 0.8333, 0.5, 0.2366], ["N", 0.0, 0.8333, 0.2366], ["N", 1.0, 0.3333, 0.2366], ["H", 0.3333, 1.0, 0.2585], ["H", 0.1667, 0.1667, 0.2585], ["H", 0.3333, 0.5, 0.2585], ["H", 0.5, 0.8333, 0.2585], ["H", 0.6667, 0.6667, 0.2585], ["H", 0.6667, 0.1667, 0.2585], ["H", 0.8333, 0.5, 0.2585], ["H", 0.0, 0.8333, 0.2585], ["H", 1.0, 0.3333, 0.2585], ["N", 0.465, 0.0309, 0.9578], ["Si", 0.7736, 0.8093, 0.9037], ["Ti", 0.6583, 0.1713, 0.6608], ["O", 0.7809, 0.1228, 0.7308], ["Si", 0.8221, 0.241, 0.8725], ["O", 0.5539, 0.1529, 0.9056], ["O", 0.129, 0.5618, 0.7708], ["O", 0.9519, 0.236, 0.8565], ["O", 0.5235, 0.7698, 0.6807], ["O", 0.1966, 0.9703, 0.7176], ["O", 0.9752, 0.9285, 0.826], ["O", 0.1378, 0.7322, 0.8914], ["O", 0.5246, 0.5432, 0.9646], ["Si", 0.6112, 0.0939, 0.8334], ["Si", 0.784, 0.3656, 0.8195], ["O", 0.2717, 0.7047, 0.82], ["Si", 0.991, 0.3058, 0.655], ["O", 0.6194, 0.706, 0.9173], ["Si", 0.2482, 0.471, 0.9409], ["Ti", 0.9109, 0.0265, 0.8054], ["N", 0.7792, 0.3686, 0.8584], ["Si", 0.3005, 0.9943, 0.9474], ["O", 0.7256, 0.7079, 0.8257], ["O", 0.8427, 0.6362, 0.9606], ["O", 0.7891, 0.5349, 0.6924], ["O", 0.4391, 0.4715, 0.7107], ["O", 0.1088, 0.4381, 0.9236], ["Si", 0.5313, 0.0168, 0.9254], ["O", 0.7456, 0.9617, 0.8246], ["O", 0.2519, 0.5189, 0.6809], ["Si", 0.1075, 0.3721, 0.8535], ["Si", 0.304, 0.3261, 0.8956], ["Si", 0.1384, 0.5723, 0.6773], ["O", 0.8603, 0.2684, 0.9065], ["O", 0.712, 0.8781, 0.6392], ["O", 0.8615, 0.9569, 0.9201], ["O", 0.0382, 0.0365, 0.9628], ["N", 0.9387, 0.7293, 0.7878], ["O", 0.0129, 0.1205, 0.7302], ["Si", 0.6771, 0.8109, 0.8409], ["Si", 0.6635, 0.3589, 0.7615], ["Si", 0.8377, 0.6719, 0.6727], ["N", 0.5488, 0.0453, 0.6942], ["O", 0.5047, 0.9535, 0.817], ["O", 0.7088, 0.8632, 0.9653], ["Si", 0.1115, 0.1557, 0.7582], ["Ti", 0.9841, 0.5914, 0.8744], ["Si", 0.9501, 0.8616, 0.766], ["O", 0.0832, 0.5037, 0.8611], ["N", 0.0419, 0.477, 0.647], ["O", 0.7492, 0.2917, 0.6989], ["O", 0.3183, 0.0152, 0.6687], ["O", 0.1112, 0.274, 0.6404], ["N", 0.9062, 0.5207, 0.9125], ["O", 0.8595, 0.7257, 0.9061], ["O", 0.3587, 0.8841, 0.862], ["Ti", 0.1332, 0.538, 0.8078], ["Ti", 0.5684, 0.266, 0.8764], ["O", 0.0153, 0.5084, 0.7022], ["O", 0.8712, 0.1428, 0.9623], ["Si", 0.283, 0.0916, 0.6944], ["O", 0.4292, 0.3076, 0.8827], ["O", 0.9229, 0.8254, 0.7323], ["O", 0.8427, 0.6431, 0.6398], ["O", 0.9976, 0.7806, 0.6834], ["Ti", 0.4354, 0.5691, 0.679], ["O", 0.6092, 0.1995, 0.7494], ["Si", 0.6918, 0.8418, 0.6723], ["Ti", 0.3928, 0.9003, 0.6691], ["Si", 0.0525, 0.8246, 0.7157], ["Si", 0.2916, 0.8618, 0.8937], ["O", 0.4124, 0.2196, 0.7108], ["O", 0.6836, 0.0913, 0.8644], ["O", 0.2181, 0.3507, 0.8713], ["O", 0.6441, 0.4854, 0.9224], ["O", 0.723, 0.7173, 0.6809], ["O", 0.3053, 0.8027, 0.63], ["Si", 0.1609, 0.1553, 0.6496], ["Ti", 0.9853, 0.604, 0.7656], ["O", 0.9367, 0.6801, 0.8468], ["O", 0.076, 0.7205, 0.7366], ["O", 0.5168, 0.1663, 0.8441], ["O", 0.1962, 0.3206, 0.9623], ["O", 0.1871, 0.1907, 0.9145], ["O", 0.4753, 0.5311, 0.6443], ["Si", 0.894, 0.1143, 0.7097], ["O", 0.9194, 0.4081, 0.962], ["O", 0.5443, 0.396, 0.7528], ["O", 0.6341, 0.2946, 0.6421], ["O", 0.314, 0.2201, 0.6362], ["O", 0.1015, 0.0083, 0.7689], ["O", 0.543, 0.0117, 0.6402], ["O", 0.0373, 0.0083, 0.6386], ["O", 0.9398, 0.481, 0.8088], ["Si", 0.167, 0.1661, 0.9484], ["O", 0.8353, 0.2008, 0.6409], ["O", 0.0366, 0.1873, 0.7852], ["O", 0.2756, 0.9828, 0.9125], ["O", 0.4146, 0.8624, 0.913], ["O", 0.8348, 0.9034, 0.7765], ["O", 0.235, 0.7396, 0.683], ["Si", 0.4135, 0.3422, 0.7308], ["O", 0.7503, 0.8427, 0.8718], ["Si", 0.8169, 0.5921, 0.9274], ["Si", 0.8533, 0.4551, 0.7096], ["Si", 0.6551, 0.1495, 0.7203], ["O", 0.9727, 0.247, 0.6875], ["O", 0.1771, 0.8594, 0.9624], ["Si", 0.5417, 0.5505, 0.9307], ["O", 0.7392, 0.2023, 0.8131], ["O", 0.6812, 0.3847, 0.7967], ["O", 0.1632, 0.4017, 0.8208], ["O", 0.1809, 0.1501, 0.6837], ["O", 0.3012, 0.1436, 0.9596], ["O", 0.5092, 0.7525, 0.8447], ["O", 0.6712, 0.0147, 0.9269], ["Si", 0.8938, 0.7556, 0.8219], ["Si", 0.7858, 0.9978, 0.9449], ["N", 0.8258, 0.4598, 0.746], ["Si", 0.9471, 0.406, 0.9278], ["Si", 0.4079, 0.8168, 0.8364], ["O", 0.2898, 0.5976, 0.9622], ["N", 0.3701, 0.4637, 0.9191], ["O", 0.2694, 0.2748, 0.75], ["O", 0.802, 0.9762, 0.6908]]}, "structure_after_r2scan": {"lattice_angstrom": [[9.567, 5.524, 0.0], [-9.567, 5.524, 0.0], [0.0, 0.0, 46.613]], "sites_fractional": [["Ga", 0.0018, 0.4979, 0.6056], ["Ga", 0.1799, 0.8309, 0.6024], ["Ga", 0.0011, 0.9971, 0.6], ["Ga", 0.1627, 0.3315, 0.5992], ["Ga", 0.328, 0.6805, 0.6024], ["Ga", 0.3334, 0.1748, 0.5998], ["Ga", 0.4952, 0.5046, 0.6054], ["Ga", 0.6702, 0.8356, 0.6017], ["Ga", 0.4962, 0.9953, 0.6018], ["Ga", 0.6624, 0.3324, 0.6025], ["Ga", 0.8336, 0.6643, 0.6019], ["Ga", 0.8281, 0.1644, 0.5997], ["N", 0.1563, 0.6583, 0.5867], ["N", 0.3349, 0.0064, 0.5885], ["N", 0.1638, 0.168, 0.5855], ["N", 0.3287, 0.5061, 0.5903], ["N", 0.5029, 0.8332, 0.5878], ["N", 0.5021, 0.3431, 0.5885], ["N", 0.6656, 0.666, 0.5891], ["N", 0.8359, 0.0018, 0.5874], ["N", 0.6623, 0.1653, 0.5876], ["N", 0.8342, 0.4954, 0.5897], ["N", 0.0059, 0.8299, 0.5892], ["N", 0.9962, 0.3326, 0.588], ["Ga", 0.1645, 0.6648, 0.5459], ["Ga", 0.3335, 0.0007, 0.5463], ["Ga", 0.1661, 0.1667, 0.5449], ["Ga", 0.3336, 0.5017, 0.5472], ["Ga", 0.5007, 0.8333, 0.5462], ["Ga", 0.5012, 0.3359, 0.5467], ["Ga", 0.6661, 0.6661, 0.5471], ["Ga", 0.8338, 0.0004, 0.5459], ["Ga", 0.6657, 0.1667, 0.5462], ["Ga", 0.8343, 0.4989, 0.5474], ["Ga", 0.0012, 0.8322, 0.5468], ["Ga", 0.9995, 0.3343, 0.5463], ["N", 0.0, 0.5, 0.5325], ["N", 0.1667, 0.8333, 0.5325], ["N", 0.0, 0.0, 0.5325], ["N", 0.1667, 0.3333, 0.5325], ["N", 0.3333, 0.6667, 0.5325], ["N", 0.3333, 0.1667, 0.5325], ["N", 0.5, 0.5, 0.5325], ["N", 0.6667, 0.8333, 0.5325], ["N", 0.5, 0.0, 0.5325], ["N", 0.6667, 0.3333, 0.5325], ["N", 0.8333, 0.6667, 0.5325], ["N", 0.8333, 0.1667, 0.5325], ["Ga", 0.0, 0.5, 0.4905], ["Ga", 0.1667, 0.8333, 0.4905], ["Ga", 0.0, 0.0, 0.4905], ["Ga", 0.1667, 0.3333, 0.4905], ["Ga", 0.3333, 0.6667, 0.4905], ["Ga", 0.3333, 0.1667, 0.4905], ["Ga", 0.5, 0.5, 0.4905], ["Ga", 0.6667, 0.8333, 0.4905], ["Ga", 0.5, 0.0, 0.4905], ["Ga", 0.6667, 0.3333, 0.4905], ["Ga", 0.8333, 0.6667, 0.4905], ["Ga", 0.8333, 0.1667, 0.4905], ["N", 0.1667, 0.6667, 0.4768], ["N", 0.3333, 1.0, 0.4768], ["N", 0.1667, 0.1667, 0.4768], ["N", 0.3333, 0.5, 0.4768], ["N", 0.5, 0.8333, 0.4768], ["N", 0.5, 0.3333, 0.4768], ["N", 0.6667, 0.6667, 0.4768], ["N", 0.8333, 1.0, 0.4768], ["N", 0.6667, 0.1667, 0.4768], ["N", 0.8333, 0.5, 0.4768], ["N", 0.0, 0.8333, 0.4768], ["N", 1.0, 0.3333, 0.4768], ["Ga", 0.1667, 0.6667, 0.4348], ["Ga", 0.3333, 1.0, 0.4348], ["Ga", 0.1667, 0.1667, 0.4348], ["Ga", 0.3333, 0.5, 0.4348], ["Ga", 0.5, 0.8333, 0.4348], ["Ga", 0.5, 0.3333, 0.4348], ["Ga", 0.6667, 0.6667, 0.4348], ["Ga", 0.8333, 1.0, 0.4348], ["Ga", 0.6667, 0.1667, 0.4348], ["Ga", 0.8333, 0.5, 0.4348], ["Ga", 0.0, 0.8333, 0.4348], ["Ga", 1.0, 0.3333, 0.4348], ["N", 0.0, 0.5, 0.421], ["N", 0.1667, 0.8333, 0.421], ["N", 0.0, 0.0, 0.421], ["N", 0.1667, 0.3333, 0.421], ["N", 0.3333, 0.6667, 0.421], ["N", 0.3333, 0.1667, 0.421], ["N", 0.5, 0.5, 0.421], ["N", 0.6667, 0.8333, 0.421], ["N", 0.5, 0.0, 0.421], ["N", 0.6667, 0.3333, 0.421], ["N", 0.8333, 0.6667, 0.421], ["N", 0.8333, 0.1667, 0.421], ["Ga", 0.0, 0.5, 0.3791], ["Ga", 0.1667, 0.8333, 0.3791], ["Ga", 0.0, 0.0, 0.3791], ["Ga", 0.1667, 0.3333, 0.3791], ["Ga", 0.3333, 0.6667, 0.3791], ["Ga", 0.3333, 0.1667, 0.3791], ["Ga", 0.5, 0.5, 0.3791], ["Ga", 0.6667, 0.8333, 0.3791], ["Ga", 0.5, 0.0, 0.3791], ["Ga", 0.6667, 0.3333, 0.3791], ["Ga", 0.8333, 0.6667, 0.3791], ["Ga", 0.8333, 0.1667, 0.3791], ["N", 0.1667, 0.6667, 0.3653], ["N", 0.3333, 1.0, 0.3653], ["N", 0.1667, 0.1667, 0.3653], ["N", 0.3333, 0.5, 0.3653], ["N", 0.5, 0.8333, 0.3653], ["N", 0.5, 0.3333, 0.3653], ["N", 0.6667, 0.6667, 0.3653], ["N", 0.8333, 1.0, 0.3653], ["N", 0.6667, 0.1667, 0.3653], ["N", 0.8333, 0.5, 0.3653], ["N", 0.0, 0.8333, 0.3653], ["N", 1.0, 0.3333, 0.3653], ["H", 0.3333, 1.0, 0.3434], ["H", 0.1667, 0.1667, 0.3434], ["H", 0.3333, 0.5, 0.3434], ["H", 0.5, 0.8333, 0.3434], ["H", 0.6667, 0.6667, 0.3434], ["H", 0.6667, 0.1667, 0.3434], ["H", 0.8333, 0.5, 0.3434], ["H", 0.0, 0.8333, 0.3434], ["H", 1.0, 0.3333, 0.3434], ["Ga", 0.9938, 0.4919, 0.9972], ["Ga", 0.1646, 0.8317, 0.0003], ["Ga", 0.0022, 0.0012, 0.0008], ["Ga", 0.1705, 0.3342, 0.003], ["Ga", 0.3309, 0.6609, 0.9992], ["Ga", 0.3331, 0.1643, 0.0021], ["Ga", 0.505, 0.5059, 0.0016], ["Ga", 0.6687, 0.8368, 0.0016], ["Ga", 0.4967, 0.9994, 0.9958], ["Ga", 0.6701, 0.3318, 0.0049], ["Ga", 0.8325, 0.6657, 0.9978], ["Ga", 0.8411, 0.1654, 0.9992], ["N", 0.1613, 0.6609, 0.012], ["N", 0.3347, 0.9998, 0.0142], ["N", 0.1707, 0.1681, 0.0152], ["N", 0.3364, 0.4996, 0.0152], ["N", 0.4942, 0.8326, 0.0125], ["N", 0.5018, 0.3326, 0.013], ["N", 0.6721, 0.6707, 0.0143], ["N", 0.8384, 0.0014, 0.0154], ["N", 0.6688, 0.163, 0.012], ["N", 0.8342, 0.5002, 0.0136], ["N", 0.9977, 0.8314, 0.0132], ["N", 0.0032, 0.3339, 0.0138], ["Ga", 0.1656, 0.6653, 0.0546], ["Ga", 0.3339, 0.9994, 0.0557], ["Ga", 0.1665, 0.1664, 0.0566], ["Ga", 0.3337, 0.5006, 0.0564], ["Ga", 0.4986, 0.8334, 0.0548], ["Ga", 0.4994, 0.3334, 0.0562], ["Ga", 0.6688, 0.6682, 0.0557], ["Ga", 0.8344, 0.0003, 0.0562], ["Ga", 0.6666, 0.1638, 0.0552], ["Ga", 0.8352, 0.502, 0.0558], ["Ga", 0.9992, 0.833, 0.0552], ["Ga", 0.9999, 0.3337, 0.0555], ["N", 0.0, 0.5, 0.0694], ["N", 0.1667, 0.8333, 0.0694], ["N", 0.0, 0.0, 0.0694], ["N", 0.1667, 0.3333, 0.0694], ["N", 0.3333, 0.6667, 0.0694], ["N", 0.3333, 0.1667, 0.0694], ["N", 0.5, 0.5, 0.0694], ["N", 0.6667, 0.8333, 0.0694], ["N", 0.5, 0.0, 0.0694], ["N", 0.6667, 0.3333, 0.0694], ["N", 0.8333, 0.6667, 0.0694], ["N", 0.8333, 0.1667, 0.0694], ["Ga", 0.0, 0.5, 0.1114], ["Ga", 0.1667, 0.8333, 0.1114], ["Ga", 0.0, 0.0, 0.1114], ["Ga", 0.1667, 0.3333, 0.1114], ["Ga", 0.3333, 0.6667, 0.1114], ["Ga", 0.3333, 0.1667, 0.1114], ["Ga", 0.5, 0.5, 0.1114], ["Ga", 0.6667, 0.8333, 0.1114], ["Ga", 0.5, 0.0, 0.1114], ["Ga", 0.6667, 0.3333, 0.1114], ["Ga", 0.8333, 0.6667, 0.1114], ["Ga", 0.8333, 0.1667, 0.1114], ["N", 0.1667, 0.6667, 0.1252], ["N", 0.3333, 1.0, 0.1252], ["N", 0.1667, 0.1667, 0.1252], ["N", 0.3333, 0.5, 0.1252], ["N", 0.5, 0.8333, 0.1252], ["N", 0.5, 0.3333, 0.1252], ["N", 0.6667, 0.6667, 0.1252], ["N", 0.8333, 1.0, 0.1252], ["N", 0.6667, 0.1667, 0.1252], ["N", 0.8333, 0.5, 0.1252], ["N", 0.0, 0.8333, 0.1252], ["N", 1.0, 0.3333, 0.1252], ["Ga", 0.1667, 0.6667, 0.1672], ["Ga", 0.3333, 1.0, 0.1672], ["Ga", 0.1667, 0.1667, 0.1672], ["Ga", 0.3333, 0.5, 0.1672], ["Ga", 0.5, 0.8333, 0.1672], ["Ga", 0.5, 0.3333, 0.1672], ["Ga", 0.6667, 0.6667, 0.1672], ["Ga", 0.8333, 1.0, 0.1672], ["Ga", 0.6667, 0.1667, 0.1672], ["Ga", 0.8333, 0.5, 0.1672], ["Ga", 0.0, 0.8333, 0.1672], ["Ga", 1.0, 0.3333, 0.1672], ["N", 0.0, 0.5, 0.1809], ["N", 0.1667, 0.8333, 0.1809], ["N", 0.0, 0.0, 0.1809], ["N", 0.1667, 0.3333, 0.1809], ["N", 0.3333, 0.6667, 0.1809], ["N", 0.3333, 0.1667, 0.1809], ["N", 0.5, 0.5, 0.1809], ["N", 0.6667, 0.8333, 0.1809], ["N", 0.5, 0.0, 0.1809], ["N", 0.6667, 0.3333, 0.1809], ["N", 0.8333, 0.6667, 0.1809], ["N", 0.8333, 0.1667, 0.1809], ["Ga", 0.0, 0.5, 0.2229], ["Ga", 0.1667, 0.8333, 0.2229], ["Ga", 0.0, 0.0, 0.2229], ["Ga", 0.1667, 0.3333, 0.2229], ["Ga", 0.3333, 0.6667, 0.2229], ["Ga", 0.3333, 0.1667, 0.2229], ["Ga", 0.5, 0.5, 0.2229], ["Ga", 0.6667, 0.8333, 0.2229], ["Ga", 0.5, 0.0, 0.2229], ["Ga", 0.6667, 0.3333, 0.2229], ["Ga", 0.8333, 0.6667, 0.2229], ["Ga", 0.8333, 0.1667, 0.2229], ["N", 0.1667, 0.6667, 0.2366], ["N", 0.3333, 1.0, 0.2366], ["N", 0.1667, 0.1667, 0.2366], ["N", 0.3333, 0.5, 0.2366], ["N", 0.5, 0.8333, 0.2366], ["N", 0.5, 0.3333, 0.2366], ["N", 0.6667, 0.6667, 0.2366], ["N", 0.8333, 1.0, 0.2366], ["N", 0.6667, 0.1667, 0.2366], ["N", 0.8333, 0.5, 0.2366], ["N", 0.0, 0.8333, 0.2366], ["N", 1.0, 0.3333, 0.2366], ["H", 0.3333, 1.0, 0.2585], ["H", 0.1667, 0.1667, 0.2585], ["H", 0.3333, 0.5, 0.2585], ["H", 0.5, 0.8333, 0.2585], ["H", 0.6667, 0.6667, 0.2585], ["H", 0.6667, 0.1667, 0.2585], ["H", 0.8333, 0.5, 0.2585], ["H", 0.0, 0.8333, 0.2585], ["H", 1.0, 0.3333, 0.2585], ["N", 0.4675, 0.0352, 0.9569], ["Si", 0.7694, 0.8133, 0.9042], ["Ti", 0.6545, 0.1748, 0.6612], ["O", 0.7745, 0.124, 0.7306], ["Si", 0.8289, 0.2575, 0.8716], ["O", 0.5515, 0.1629, 0.9046], ["O", 0.1297, 0.5809, 0.7704], ["O", 0.9556, 0.2505, 0.8545], ["O", 0.5144, 0.7758, 0.6793], ["O", 0.1838, 0.9706, 0.7172], ["O", 0.9727, 0.9374, 0.826], ["O", 0.1412, 0.7434, 0.8889], ["O", 0.5227, 0.5294, 0.964], ["Si", 0.6186, 0.1104, 0.8325], ["Si", 0.7889, 0.3815, 0.8193], ["O", 0.2711, 0.7271, 0.8191], ["Si", 0.9866, 0.3071, 0.655], ["O", 0.619, 0.7087, 0.9189], ["Si", 0.2517, 0.4767, 0.9405], ["Ti", 0.9105, 0.0398, 0.8064], ["N", 0.7888, 0.3858, 0.8578], ["Si", 0.3021, 0.9986, 0.9473], ["O", 0.7209, 0.7202, 0.8261], ["O", 0.8379, 0.6432, 0.9595], ["O", 0.7818, 0.5359, 0.6925], ["O", 0.436, 0.4722, 0.7098], ["O", 0.1147, 0.4498, 0.9231], ["Si", 0.5331, 0.0271, 0.9237], ["O", 0.7452, 0.976, 0.8257], ["O", 0.2489, 0.523, 0.6807], ["Si", 0.1122, 0.3859, 0.8523], ["Si", 0.3031, 0.3313, 0.8947], ["Si", 0.1337, 0.5747, 0.6772], ["O", 0.8688, 0.2831, 0.9054], ["O", 0.71, 0.88, 0.6391], ["O", 0.8559, 0.9566, 0.9219], ["O", 0.039, 0.0418, 0.9625], ["N", 0.9286, 0.7369, 0.7874], ["O", 0.0096, 0.127, 0.7301], ["Si", 0.6739, 0.8239, 0.8416], ["Si", 0.6598, 0.3636, 0.7619], ["Si", 0.8228, 0.671, 0.6729], ["N", 0.545, 0.0481, 0.6943], ["O", 0.5088, 0.9719, 0.816], ["O", 0.6765, 0.8792, 0.9646], ["Si", 0.1074, 0.1635, 0.7584], ["Ti", 0.9831, 0.6, 0.8731], ["Si", 0.9416, 0.871, 0.7663], ["O", 0.0876, 0.5171, 0.8598], ["N", 0.0397, 0.4783, 0.6465], ["O", 0.7426, 0.2939, 0.6991], ["O", 0.3147, 0.0178, 0.6691], ["O", 0.106, 0.2742, 0.6402], ["N", 0.9121, 0.5326, 0.9118], ["O", 0.8576, 0.7317, 0.9048], ["O", 0.3628, 0.9072, 0.861], ["Ti", 0.138, 0.5561, 0.8073], ["Ti", 0.5714, 0.2792, 0.8758], ["O", 0.0082, 0.5089, 0.7014], ["O", 0.8692, 0.1499, 0.9615], ["Si", 0.2771, 0.0926, 0.6948], ["O", 0.4279, 0.315, 0.8809], ["O", 0.9108, 0.8349, 0.7326], ["O", 0.8262, 0.6411, 0.64], ["O", 0.9805, 0.7876, 0.683], ["Ti", 0.4322, 0.5727, 0.6788], ["O", 0.6045, 0.2034, 0.7498], ["Si", 0.6838, 0.8447, 0.6723], ["Ti", 0.3903, 0.9022, 0.6699], ["Si", 0.0362, 0.8293, 0.7154], ["Si", 0.2934, 0.8735, 0.8926], ["O", 0.4058, 0.2198, 0.7115], ["O", 0.6882, 0.1094, 0.8639], ["O", 0.2166, 0.3569, 0.8705], ["O", 0.6459, 0.4891, 0.92], ["O", 0.703, 0.7113, 0.6808], ["O", 0.3046, 0.8041, 0.6298], ["Si", 0.1591, 0.1583, 0.6497], ["Ti", 0.9776, 0.6116, 0.7659], ["O", 0.9304, 0.6868, 0.8463], ["O", 0.0556, 0.719, 0.7349], ["O", 0.5268, 0.1869, 0.8427], ["O", 0.1961, 0.3247, 0.9617], ["O", 0.1883, 0.1957, 0.9139], ["O", 0.4686, 0.535, 0.6437], ["Si", 0.8881, 0.1158, 0.7099], ["O", 0.9241, 0.4185, 0.9614], ["O", 0.5409, 0.4005, 0.7527], ["O", 0.6331, 0.2985, 0.6417], ["O", 0.3115, 0.2238, 0.6358], ["O", 0.0952, 0.0151, 0.7687], ["O", 0.5398, 0.0149, 0.6407], ["O", 0.0378, 0.0109, 0.6383], ["O", 0.9428, 0.4976, 0.8078], ["Si", 0.1679, 0.1704, 0.9478], ["O", 0.8314, 0.2031, 0.6403], ["O", 0.035, 0.1983, 0.7853], ["O", 0.2759, 0.9899, 0.9126], ["O", 0.4178, 0.8723, 0.9111], ["O", 0.8308, 0.9176, 0.7775], ["O", 0.2274, 0.7423, 0.6822], ["Si", 0.4093, 0.3451, 0.7309], ["O", 0.7419, 0.8506, 0.8729], ["Si", 0.818, 0.5989, 0.9262], ["Si", 0.8478, 0.4579, 0.7099], ["Si", 0.6494, 0.1524, 0.7209], ["O", 0.9653, 0.2472, 0.6873], ["O", 0.1788, 0.8628, 0.962], ["Si", 0.5414, 0.5494, 0.9303], ["O", 0.7478, 0.2192, 0.8124], ["O", 0.6821, 0.3956, 0.7968], ["O", 0.1711, 0.4201, 0.8198], ["O", 0.1789, 0.1552, 0.6836], ["O", 0.3017, 0.1475, 0.9594], ["O", 0.5059, 0.7678, 0.844], ["O", 0.6781, 0.0343, 0.9229], ["Si", 0.8882, 0.7649, 0.8219], ["Si", 0.7767, 0.0069, 0.944], ["N", 0.8212, 0.462, 0.746], ["Si", 0.9534, 0.4184, 0.9271], ["Si", 0.4089, 0.8368, 0.8355], ["O", 0.2991, 0.6041, 0.9619], ["N", 0.371, 0.4686, 0.9182], ["O", 0.2651, 0.2816, 0.7498], ["O", 0.7984, 0.9763, 0.6908]]}, "definitions": "The barrier for holes is the channel's valence edge less the insulator's, and that for electrons is the insulator's conduction edge less the channel's. By our own rule, the glass's valence edge passes over one filled level for every 20 anions, which in oxides usually puts it 0.2 to 0.7 eV under the highest, and with nitrogen can put it further. Its conduction edge passes over up to as many empty levels that are spread over fewer than ten atoms.", "run_times": ["r²SCAN and HSE06 on the channel's crystal (4 atoms): 11 s on 16 vCPUs (Intel Xeon).", "melt, quench and vibrations of the glass with PET-MAD, 6 runs (116 atoms): 2,561 to 2,648 s each on 4 vCPUs (AMD EPYC).", "r²SCAN relaxation of the glass in the DFT code, 6 runs (116 atoms): 139 to 370 s each on 16 vCPUs (Intel Xeon).", "levels of the glass in the DFT code, once with HSE06 and twice with dielectric-dependent PBE0, 6 runs (116 atoms): 276 to 743 s each on 16 vCPUs (Intel Xeon).", "melt and quench of the insulator on the channel with PET-MAD, 10 runs (293 atoms): 1,291 to 1,917 s each on 16 vCPUs (AMD EPYC).", "r²SCAN relaxation of the stack in the DFT code, 10 runs (383 atoms): 538 to 1,425 s each on 16 vCPUs (Intel Xeon)."]}